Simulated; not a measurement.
{"formula": "MgPtAl", "space_group": "Pnma", "property": "electric field gradients and quadrupole couplings", "method": {"name": "r²SCAN", "program": "dft", "known_error": "These runs use's own PAW data, which differ from the ground state's."}, "notes": ["The gradients are for atoms at rest. Vzz is the tensor's principal value of largest size. A coupling is the size of eQVzz/h, for the isotope's tabulated quadrupole moment Q (Stone, IAEA, INDC(NDS)-0833, 2021).", "Spin–orbit coupling is left out, which can move the gradients at and beside Pt. In our tests it moved some heavy elements' by next to nothing, and Bi's in Bi₂Se₃ by over half.", "We haven't compared a gradient at Pt with measurement, so the known error doesn't cover it."], "caution": "Some of these results are doubtful; see the notes after them.", "values": {"sites": {"Mg": {"Vzz_1e21_V_per_m2": 0.8, "asymmetry": 0.35, "isotope": "25Mg", "quadrupole_coupling_size_MHz": 3.83, "highest_NQR_line_MHz": 1.12}, "Pt": {"Vzz_1e21_V_per_m2": 12.1, "asymmetry": 0.62, "Vzz_axis": "at 31° to its shortest bond (to Al)"}, "Al": {"Vzz_1e21_V_per_m2": -1.27, "asymmetry": 0.65, "isotope": "27Al", "quadrupole_coupling_size_MHz": 4.5, "highest_NQR_line_MHz": 1.26}}}, "structure": {"cell": {"a": 6.458, "b": 4.006, "c": 7.789}, "sites": [["Mg", "4c", 0.0334, 0.25, 0.1663], ["Pt", "4c", 0.271, 0.25, 0.8646], ["Al", "4c", 0.1464, 0.25, 0.5536]], "relaxed_in": "r²SCAN", "starting_structure": "a calculated one from the Open Quantum Materials Database"}, "ground_state": {"method": "r²SCAN", "program": "dft", "energy_above_hull_meV_per_atom": 0, "magnetic_order": "none"}, "notes_on_the_results": {"notes": ["By Löwdin's projections in the DFT code, Pt's d orbitals hold 9.25 electrons, and dxy + dx²−y² − (dxz + dyz)/2 − dz² is −0.06, with z along the axis of Vzz. These counts move charge from anions to cations, so they compare only between sites with like neighbours, and to about 0.03 electron. A positive imbalance makes Vzz more positive, but uneven p orbitals, which aren't counted, often outweigh it.", "The gradient at Pt is what is left of large parts that cancel.", "At Mg and Al, a coarser mesh of k-points may change the gradient by up to a quarter, or by 0.04 × 10²¹ V/m² where it is small."]}, "run_times": {"this_property": ["r²SCAN single point with electric field gradients (12 atoms, 924 k-points): 72 s on 4 vCPUs (Intel Xeon).", "r²SCAN single point with electric field gradients on a coarser k-mesh as a check (12 atoms, 450 k-points): 41 s on 4 vCPUs (Intel Xeon).", "r²SCAN single point (12 atoms, 450 k-points): 10 s on 16 vCPUs (AMD EPYC).", "Together these used 10 vCPU-minutes."]}}